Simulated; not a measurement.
{"formula": "La2FeRuSi4", "space_group": "Amm2", "property": "magnetic moments under pressure", "method": {"name": "r²SCAN, from cells of slightly less and more volume with the shape and atoms relaxed, at 0 K", "program": "dft", "known_error": "In our tests of r²SCAN on three strongly magnetic metals, the net moment's fall with pressure was within 12% of the measured one in two of them, but three times too small in YFe₂, and in 29 crystals whose d ln m/d ln V was 1 or more, another meta-GGA found no magnetic order in half, and typically differed by a factor of two in the rest."}, "notes": ["The remaining notes are on the crystal's structure and ground state.", "r²SCAN puts the magnetic metals Cr, Fe and Co too low in energy beside many of their compounds, so one that has been made can seem unstable, most of all where that element is among its competing phases.", "r²SCAN can give a metal moments that are too large, or that the real one lacks, and can choose the wrong order."], "values": {"log_moment_slope_with_log_volume": 1.56, "hydrostatic_bulk_modulus_GPa": 109}, "structure": {"cell": {"a": 4.096, "b": 4.243, "c": 17.313}, "sites": [["La", "2a", 0, 0, 0], ["La", "2b", 0.5, 0, 0.2066], ["Fe", "2a", 0, 0, 0.3533], ["Ru", "2b", 0.5, 0, 0.8542], ["Si", "2a", 0, 0, 0.6402], ["Si", "2a", 0, 0, 0.789], ["Si", "2b", 0.5, 0, 0.4183], ["Si", "2b", 0.5, 0, 0.5661]], "relaxed_in": "r²SCAN", "starting_structure": "a calculated one from the Open Quantum Materials Database"}, "ground_state": {"method": "r²SCAN", "program": "dft", "energy_above_hull_meV_per_atom": 18, "magnetic_order": "antiferromagnetic"}, "notes_on_the_results": {"notes": ["With 2% less and more volume (steps of 0.02 in ln V), and the shape and atoms relaxed, in the same magnetic order, the pressure changes by +2.28 and −2.07 GPa, which is a bulk modulus of 109 GPa. Each 1% of volume changes a by 0.26%, b by 0.29% and c by 0.45%.", "The integral of the spin density's size, which is 0.33 μB per atom, changes by −3.27% when squeezed and by +2.98% when stretched, so d ln m/d ln V is 1.56."]}, "run_times": {"this_property": ["r²SCAN relaxation in a fixed cell, 6 runs (16 atoms, 288 k-points, spin-polarised): from 54 s (3 steps) to 3.2 min (4 steps) on 16 vCPUs, summing to 12 min."]}}